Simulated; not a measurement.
{"formula": "YMn3Ni2", "space_group": "Amm2", "property": "plasma frequency and Fermi velocity", "method": {"name": "r²SCAN", "program": "The DFT code and BoltzTraP2 26.3.1", "known_error": "In our tests on 28 metals, its plasma frequencies missed the measured ones by 13% in the median and were mostly too high, most of all in the magnets Fe and FeSn, at 1.7 and 2.6 times the measured."}, "notes": ["BoltzTraP2 interpolated the bands from 782 irreducible k-points. The sums over the Fermi surface are at 300 K, without spin–orbit coupling. The plasma frequency is Drude's, unscreened. All electrons are taken to have one mean free path λ, which isn't calculated. Correlations that make electrons heavier are left out.", "These are the figures of the magnetic order that is given, and can change much with that order.", "The remaining notes are on the crystal's structure and ground state.", "r²SCAN can give a metal moments that are too large, or that the real one lacks, and can choose the wrong order.", "r²SCAN's large moments on Mn made several metals' volumes over 5% too large in our tests."], "caution": "The crystal's structure or ground state is in some doubt; see the notes after the results.", "structure": {"cell": {"a": 4.061, "b": 9.03, "c": 5.124}, "sites": [["Y", "2a", 0, 0, 0], ["Mn", "2b", 0.5, 0, 0.4941], ["Mn", "4e", 0.5, 0.248, 0.263], ["Ni", "4d", 0, 0.1656, 0.5161]], "relaxed_in": "r²SCAN", "starting_structure": "a calculated one from the Alexandria database"}, "values": {"plasma_frequency_eV": 2.63, "rms_fermi_velocity_1e5_m_per_s": 2.65, "resistivity_times_mean_free_path_1e-16_ohm_m2": 21.1, "lowest_plasma_frequency_eV": 2.17, "highest_plasma_frequency_eV": 3.18, "resistivity_times_mean_free_path_along_best_axis_1e-16_ohm_m2": 14.9, "resistivity_times_mean_free_path_along_worst_axis_1e-16_ohm_m2": 29.6}, "ground_state": {"method": "r²SCAN", "program": "dft", "energy_above_hull_meV_per_atom": 11, "magnetic_order": "antiferromagnetic", "kind_of_order_is_decided_in_this_method": false}, "notes_on_the_results": {"notes": ["The plasma frequency is 3.18 eV along a, 2.44 along b and 2.17 along c, with a root mean square of 2.63. On their own k-mesh, these sums have 0.59 states per eV and atom at the Fermi level.", "The resistivity times λ is 14.9 × 10⁻¹⁶ Ω m² along a, 24.1 along b and 29.6 along c, with a harmonic mean of 21.1.", "The remaining notes are on the crystal's structure and ground state.", "The crystal's relaxation began in space group Cmmm with 6 atoms in the primitive cell, and didn't keep that symmetry.", "The magnetic order is undecided, since the lowest states are too close to rank with confidence.", "A non-collinear magnetic order, of which none was calculated, is likely to be lower.", "The starting and relaxed structures are both distorted forms of one more symmetric crystal, but about different axes of it. The given structure, and any values by direction, are those of one domain of that distortion. A mixture of domains, or warmth, could average the distortion out."]}, "run_times": {"this_property": ["r²SCAN single point with band energies, 6 runs (12 atoms, 480 k-points, spin-polarised): from 43 s (bands at 116 k-points) to 2.0 min (bands at 320 k-points) on 16 vCPUs (AMD EPYC), summing to 8.2 min.", "BoltzTraP2, band interpolation and Boltzmann transport, 3 runs (12 atoms, 14 bands): from 4 s (116 irreducible k-points) to 6 s (782 irreducible k-points) on 4 vCPUs (AMD EPYC), summing to 14 s.", "Together these used 2.2 vCPU-hours."]}}